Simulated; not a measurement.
{"formula": "Ba4BiTe3", "space_group": "Pm-3m", "property": "Bader charges", "method": {"name": "r²SCAN+rVV10, with Bader's analysis of the density", "program": "our DFT code", "known_error": "In our tests on over 100 crystals, our DFT code's and VASP's mean charges of an element differed by 0.01 e in the median, and by about 0.3 e at most, in perchlorates, where our DFT code's match a calculation with all the electrons."}, "notes": ["Sites are numbered by element in the order of the structure's list, and are given only where an element's atoms differ by 0.05 e or more.", "A Bader charge is not an oxidation state: in a salt it's usually smaller, and in an alloy it also counts how the atoms share the space.", "Our own script averages the atoms' charges, and gives any maximum of the density on a bond between two like atoms of a non-metal or metalloid to those atoms.", "Electrons between the atoms, as in an electride, count as an atom's unless the density has a maximum there.", "The values leave out spin–orbit coupling.", "The remaining notes are on the crystal's structure and ground state.", "r²SCAN+rVV10 can give a metal moments that are too large, or that the real one lacks, and can choose the wrong order."], "values": {"mean_charges_e": {"Ba": 1.37, "Bi": -1.25, "Te": -1.41}, "charges_of_unlike_sites_e": {"Ba1": 1.42, "Ba2": 1.35}, "mean_basin_volumes_Å3": {"Ba": 30.2, "Bi": 58.2, "Te": 56.8}}, "structure": {"cell": {"a": 7.045}, "sites": [["Ba", "1a", 0, 0, 0], ["Ba", "3c", 0, 0.5, 0.5], ["Bi", "1b", 0.5, 0.5, 0.5], ["Te", "3d", 0.5, 0, 0]], "relaxed_in": "r²SCAN+rVV10", "starting_structure": "a calculated one from the Alexandria database"}, "ground_state": {"method": "r²SCAN+rVV10", "program": "our DFT code", "energy_above_hull_meV_per_atom": 94, "magnetic_order": "ferromagnetic"}, "notes_on_the_results": {"notes": ["The remaining notes are on the crystal's structure and ground state.", "Spin–orbit coupling takes the ground state's largest spin moment from 0.44 to 0.16 μB."]}, "run_times": {"this_property": ["Our DFT code, r²SCAN+rVV10 single point with Bader charges (8 atoms, 256 k-points, spin-polarised): 1.8 min on 4 vCPUs (Intel Xeon)."]}}